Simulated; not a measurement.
{"material": "amorphous Ge₀.₇Zr₀.₃O₂ on monolayer WS₂", "family": "amorphous insulators on monolayer channels", "design": {"channel": "WS2", "host": "Ge", "guest": "Zr", "share": 0.3, "nitrogen": 0}, "what": "one periodic stack of amorphous Ge₀.₇Zr₀.₃O₂ and monolayer WS₂, with two interfaces", "formula": "W12Zr12Ge28H8O84S24", "method": "A stack is periodic, with one perfect trigonal prismatic sheet of 12 formula units between the two faces of a film of the insulator. The film was melted and quenched alone by the learned potential PET-MAD, with every mass set to 25 u, and four hydrogens on each face, which extra anions balance (two H₂O in an oxide). Restraints kept it within 21 Å, the anions apart, and each hydrogen on an anion near its face. That potential, with D3's dispersion, laid the sheet on the film and set the stack's height. Then r²SCAN+rVV10 relaxed its atoms for up to about eight steps at Γ, and r²SCAN at one other k-point lined up the sheet and the film's middle by the potentials at their atoms. The insulator's edges are medians over 6 cells of the glass alone, which PET-MAD quenched and r²SCAN relaxed. They are from PBE0 with 1/ε∞ of exact exchange, in one snapshot of PET-MAD's zero-point and 300 K vibrations. The sheet is cut from the 2H crystal, as r²SCAN+rVV10 relaxes that. Its edges are the free sheet's in HSE06, each moved as spin–orbit coupling moves r²SCAN's. The code is our DFT code, but for the crystal, the spin–orbit shifts and the glass's ε∞, which are VASP's.", "check_against_measurements": {"summary": "This method failed its check, against 20 barriers for holes by photoemission on MoS₂ and WS₂ of one or more layers. A change of insulator was 1.31 eV off (root mean square), where 0.5 was allowed and predicting no change gives 1.28. The values were 1.0 eV off, and the worst, one each of TiO₂ and ZnO, 2.5 eV. Three changes of channel on silica were 0.95 eV off, against 0.57. Six conduction edges by internal photoemission were from 0.4 eV too low to 1.4 eV too high. These figures are from before hydrogen was tethered to the anions in the melt. The channel's gap, which the barrier for electrons subtracts, is unchecked, as are the density, the permittivity and the bonds.", "properties": {}}, "caveats": ["The barriers rest on the dipoles of the film's faces, which the potential and the assumed amount of hydrogen set, and the standard errors leave that out. The potential feels no long-range field, and nothing keeps a film unpolarised. So a stack's barriers are for the film's middle, between faces whose own can differ by 2 eV. An insulator that is grown on a sheet may meet it quite differently, and its screening of the sheet's gap isn't included.", "A stack has a gap if r²SCAN gives it over 0.3 eV at its one k-point. The others are averaged in, and the mean is unsound if they are the majority.", "By our own rule, a cell is partly crystallised if its cations' strongest Bragg peak is over half a perfect crystal's. Glassy ones have 0.15 to 0.4 of it, and some lie between.", "The hybrid's gaps of these glasses can miss those of real films by about 2 eV either way. Silica's is 9.9 eV against a measured 8.9 (Afanas'ev and Stesmans, 2000).", "The quick quench leaves defects in some films, such as molecules of water, or silicon with under four anions."], "this_stack": {"electron_barrier_ev": 0.938, "hole_barrier_ev": 3.315, "r2scan_gap_at_one_k_point_ev": 2.489}, "mean_of_all_stacks": {"electron_barrier_ev": 0.662, "hole_barrier_ev": 3.59, "percent_with_a_gap": 100.0}, "partly_crystallised": false, "strongest_bragg_peak_of_the_cations": 0.203, "closest_pair_across_without_hydrogen": {"atoms": "S–O", "angstrom": 3.02}, "hydrogens_on_no_anion": 0, "quench_ps": 15.0, "structure_from_learned_potential": {"lattice_angstrom": [[10.97, 0.0, 0.0], [-5.485, 9.5, 0.0], [0.0, 0.0, 26.784]], "sites_fractional": [["W", 0.1748, 0.6444, 0.0711], ["S", 0.8438, 0.3124, 0.013], ["S", 0.8434, 0.3132, 0.1298], ["W", 0.343, 0.9796, 0.071], ["S", 0.0095, 0.6454, 0.0127], ["S", 0.0096, 0.6455, 0.1296], ["W", 0.1756, 0.1446, 0.0714], ["S", 0.8436, 0.813, 0.0123], ["S", 0.8425, 0.8121, 0.1294], ["W", 0.3428, 0.479, 0.071], ["S", 0.0104, 0.1467, 0.0131], ["S", 0.0098, 0.146, 0.1298], ["W", 0.5102, 0.812, 0.0708], ["S", 0.1758, 0.4787, 0.0131], ["S", 0.1773, 0.4796, 0.1296], ["W", 0.5104, 0.3119, 0.0713], ["S", 0.1767, 0.9786, 0.0132], ["S", 0.1764, 0.9789, 0.1295], ["W", 0.6766, 0.6459, 0.0707], ["S", 0.343, 0.3107, 0.0136], ["S", 0.3429, 0.3125, 0.1293], ["W", 0.8432, 0.9789, 0.0712], ["S", 0.5087, 0.6449, 0.0124], ["S", 0.5096, 0.6455, 0.129], ["W", 0.6769, 0.1459, 0.0715], ["S", 0.3424, 0.8116, 0.0129], ["S", 0.342, 0.8128, 0.128], ["W", 0.843, 0.479, 0.0712], ["S", 0.5105, 0.1453, 0.0133], ["S", 0.5094, 0.1457, 0.1297], ["W", 0.0091, 0.8117, 0.0712], ["S", 0.6758, 0.4782, 0.0126], ["S", 0.676, 0.4796, 0.1294], ["W", 0.0097, 0.3126, 0.0716], ["S", 0.6766, 0.9794, 0.0128], ["S", 0.6759, 0.9784, 0.1295], ["Ge", 0.3679, 0.7502, 0.4208], ["O", 0.7138, 0.0698, 0.6782], ["O", 0.1083, 0.3411, 0.6289], ["O", 0.9403, 0.2108, 0.5366], ["Ge", 0.967, 0.4646, 0.7363], ["O", 0.1968, 0.1045, 0.717], ["Zr", 0.7734, 0.8359, 0.7901], ["O", 0.4286, 0.4009, 0.2887], ["O", 0.0365, 0.2947, 0.4306], ["Ge", 0.0907, 0.3449, 0.5649], ["O", 0.54, 0.7941, 0.4055], ["Zr", 0.2963, 0.2516, 0.8825], ["O", 0.5472, 0.1398, 0.4754], ["O", 0.3178, 0.8041, 0.366], ["O", 0.3665, 0.9479, 0.9023], ["Zr", 0.8556, 0.968, 0.6567], ["O", 0.3905, 0.3486, 0.8198], ["O", 0.9105, 0.8067, 0.7524], ["O", 0.9439, 0.5021, 0.4264], ["O", 0.0147, 0.6884, 0.59], ["Ge", 0.0302, 0.3435, 0.2947], ["Ge", 0.5656, 0.4496, 0.4201], ["O", 0.883, 0.5594, 0.7014], ["O", 0.1338, 0.0673, 0.9085], ["O", 0.4432, 0.5749, 0.6376], ["O", 0.2473, 0.8156, 0.2811], ["O", 0.3195, 0.0327, 0.4066], ["O", 0.7858, 0.4459, 0.5421], ["O", 0.211, 0.1789, 0.474], ["Ge", 0.3742, 0.7756, 0.3032], ["Ge", 0.9223, 0.6516, 0.4275], ["Ge", 0.5, 0.4586, 0.6222], ["O", 0.4746, 0.9924, 0.5633], ["O", 0.2838, 0.4096, 0.9171], ["O", 0.0743, 0.4915, 0.5493], ["O", 0.5981, 0.6573, 0.805], ["O", 0.2618, 0.3092, 0.3745], ["O", 0.7787, 0.3197, 0.7234], ["O", 0.5658, 0.306, 0.3915], ["O", 0.6263, 0.9266, 0.7688], ["O", 0.0687, 0.0535, 0.6169], ["O", 0.6225, 0.082, 0.3843], ["O", 0.2741, 0.5727, 0.833], ["Ge", 0.7334, 0.3778, 0.6649], ["O", 0.9939, 0.5702, 0.7904], ["Zr", 0.2538, 0.4754, 0.6762], ["O", 0.3879, 0.8457, 0.4756], ["O", 0.9873, 0.8492, 0.3132], ["Zr", 0.1221, 0.9491, 0.4584], ["O", 0.6915, 0.9819, 0.4966], ["Ge", 0.5416, 0.8151, 0.7152], ["O", 0.5859, 0.2131, 0.6432], ["O", 0.1592, 0.0418, 0.8108], ["O", 0.426, 0.7617, 0.229], ["Ge", 0.0755, 0.4634, 0.4089], ["O", 0.3729, 0.6146, 0.3125], ["O", 0.7009, 0.8166, 0.7015], ["O", 0.1398, 0.8218, 0.7078], ["O", 0.1011, 0.8073, 0.8837], ["Ge", 0.5041, 0.5666, 0.3176], ["Ge", 0.505, 0.1317, 0.4116], ["O", 0.6516, 0.4804, 0.6522], ["O", 0.0501, 0.0315, 0.4056], ["O", 0.2663, 0.1025, 0.3081], ["O", 0.5302, 0.5512, 0.3808], ["O", 0.8897, 0.0552, 0.7961], ["Ge", 0.2249, 0.1274, 0.6517], ["Ge", 0.9576, 0.742, 0.7007], ["O", 0.3955, 0.2093, 0.5499], ["Zr", 0.4022, 0.5234, 0.7919], ["O", 0.0395, 0.4424, 0.2418], ["Ge", 0.346, 0.3111, 0.5144], ["O", 0.0818, 0.4676, 0.3436], ["Zr", 0.2631, 0.9689, 0.7538], ["O", 0.4616, 0.0696, 0.7302], ["O", 0.4544, 0.226, 0.909], ["O", 0.9092, 0.8093, 0.6494], ["O", 0.1206, 0.5347, 0.701], ["O", 0.6748, 0.6886, 0.2961], ["O", 0.4401, 0.418, 0.4652], ["O", 0.0709, 0.5062, 0.8943], ["O", 0.8074, 0.6568, 0.3817], ["O", 0.2417, 0.5777, 0.4344], ["O", 0.7924, 0.9263, 0.3588], ["Ge", 0.1681, 0.4296, 0.8775], ["O", 0.9589, 0.1234, 0.7076], ["Ge", 0.7027, 0.541, 0.5285], ["O", 0.4103, 0.6446, 0.7305], ["Ge", 0.2693, 0.2606, 0.312], ["Ge", 0.8197, 0.7862, 0.338], ["Zr", 0.1846, 0.9071, 0.3359], ["O", 0.1228, 0.2752, 0.8427], ["O", 0.5294, 0.464, 0.5559], ["O", 0.714, 0.5365, 0.4616], ["Ge", 0.8484, 0.0293, 0.5294], ["O", 0.2493, 0.3747, 0.7399], ["Ge", 0.0523, 0.9376, 0.864], ["O", 0.8589, 0.2053, 0.3069], ["Ge", 0.5375, 0.9895, 0.5027], ["Ge", 0.1347, 0.2107, 0.419], ["O", 0.3066, 0.029, 0.6322], ["Zr", 0.7993, 0.1362, 0.7469], ["Ge", 0.3426, 0.0379, 0.5675], ["O", 0.0858, 0.7984, 0.4022], ["O", 0.3417, 0.3099, 0.646], ["O", 0.7734, 0.7036, 0.5553], ["O", 0.8749, 0.8422, 0.855], ["Zr", 0.974, 0.8379, 0.5701], ["O", 0.8747, 0.3966, 0.6284], ["Zr", 0.0969, 0.1862, 0.7702], ["O", 0.126, 0.2592, 0.2819], ["O", 0.2555, 0.3836, 0.5425], ["O", 0.4571, 0.8685, 0.6709], ["O", 0.5558, 0.9055, 0.3047], ["Ge", 0.5401, 0.0559, 0.674], ["O", 0.2747, 0.8442, 0.8057], ["O", 0.9585, 0.9663, 0.5096], ["O", 0.7943, 0.9513, 0.5883], ["Zr", 0.1385, 0.664, 0.838], ["O", 0.9718, 0.7482, 0.4841], ["O", 0.975, 0.3184, 0.7684], ["O", 0.1868, 0.9395, 0.5336], ["Ge", 0.9419, 0.5111, 0.5773], ["Ge", 0.6373, 0.935, 0.3635], ["H", 0.5268, 0.8264, 0.2294], ["H", 0.0647, 0.5366, 0.2519], ["H", 0.3856, 0.8002, 0.2057], ["H", 0.8012, 0.2399, 0.321], ["H", 0.2004, 0.8675, 0.8978], ["H", 0.386, 0.9444, 0.867], ["H", 0.5525, 0.2848, 0.9015], ["H", 0.406, 0.049, 0.9096]]}, "structure_after_r2scan": {"lattice_angstrom": [[10.97, 0.0, 0.0], [-5.485, 9.5, 0.0], [0.0, 0.0, 26.784]], "sites_fractional": [["W", 0.1448, 0.6045, 0.0705], ["S", 0.813, 0.2726, 0.0124], ["S", 0.8134, 0.2729, 0.1297], ["W", 0.3129, 0.9403, 0.0706], ["S", 0.979, 0.6057, 0.012], ["S", 0.9796, 0.6058, 0.1296], ["W", 0.146, 0.1056, 0.0707], ["S", 0.8136, 0.7731, 0.0122], ["S", 0.8133, 0.7727, 0.1295], ["W", 0.3132, 0.4396, 0.0704], ["S", 0.9796, 0.1061, 0.0122], ["S", 0.9801, 0.1061, 0.1296], ["W", 0.4801, 0.7724, 0.0705], ["S", 0.1454, 0.4386, 0.0122], ["S", 0.1472, 0.4393, 0.1293], ["W", 0.4802, 0.2726, 0.0709], ["S", 0.146, 0.9388, 0.0122], ["S", 0.1464, 0.9396, 0.1295], ["W", 0.6466, 0.6063, 0.0708], ["S", 0.3134, 0.2719, 0.0123], ["S", 0.3129, 0.2729, 0.1292], ["W", 0.8135, 0.9395, 0.0709], ["S", 0.4804, 0.6064, 0.0119], ["S", 0.4796, 0.6056, 0.1292], ["W", 0.6466, 0.106, 0.0711], ["S", 0.3124, 0.7723, 0.0121], ["S", 0.3114, 0.7726, 0.1279], ["W", 0.8132, 0.4394, 0.071], ["S", 0.4807, 0.1063, 0.0126], ["S", 0.4796, 0.1059, 0.1297], ["W", 0.9799, 0.7725, 0.0709], ["S", 0.6467, 0.4395, 0.0123], ["S", 0.6465, 0.4397, 0.1295], ["W", 0.9798, 0.2726, 0.071], ["S", 0.6469, 0.9398, 0.0123], ["S", 0.6463, 0.9389, 0.1295], ["Ge", 0.3736, 0.7612, 0.4201], ["O", 0.7291, 0.0844, 0.6788], ["O", 0.1197, 0.3569, 0.6295], ["O", 0.9457, 0.2212, 0.5387], ["Ge", 0.9768, 0.4766, 0.7375], ["O", 0.2092, 0.1155, 0.7172], ["Zr", 0.7867, 0.8483, 0.7909], ["O", 0.4342, 0.4111, 0.2895], ["O", 0.0426, 0.3054, 0.4309], ["Ge", 0.0984, 0.3568, 0.5656], ["O", 0.5468, 0.8075, 0.4053], ["Zr", 0.315, 0.2685, 0.886], ["O", 0.5554, 0.1505, 0.4744], ["O", 0.3236, 0.8146, 0.3654], ["O", 0.3795, 0.9591, 0.9011], ["Zr", 0.8671, 0.9839, 0.6578], ["O", 0.4012, 0.3617, 0.8216], ["O", 0.9216, 0.8154, 0.753], ["O", 0.9496, 0.5129, 0.4265], ["O", 0.0206, 0.6996, 0.5892], ["Ge", 0.0335, 0.3527, 0.2956], ["Ge", 0.5695, 0.4591, 0.4201], ["O", 0.8943, 0.5709, 0.7002], ["O", 0.1528, 0.0814, 0.9085], ["O", 0.4539, 0.587, 0.6383], ["O", 0.2489, 0.8226, 0.2811], ["O", 0.3252, 0.0428, 0.406], ["O", 0.7942, 0.4577, 0.5407], ["O", 0.215, 0.1885, 0.474], ["Ge", 0.3779, 0.7836, 0.3023], ["Ge", 0.928, 0.6623, 0.4269], ["Ge", 0.5094, 0.4701, 0.6224], ["O", 0.4798, 0.0025, 0.5626], ["O", 0.2999, 0.4278, 0.9167], ["O", 0.0823, 0.5027, 0.5485], ["O", 0.6092, 0.6738, 0.806], ["O", 0.2683, 0.3188, 0.375], ["O", 0.79, 0.3318, 0.7231], ["O", 0.5701, 0.3165, 0.3911], ["O", 0.6382, 0.9418, 0.7693], ["O", 0.0775, 0.0682, 0.6175], ["O", 0.6278, 0.0942, 0.3823], ["O", 0.2834, 0.5821, 0.8328], ["Ge", 0.7449, 0.3904, 0.6648], ["O", 0.0014, 0.5839, 0.7907], ["Zr", 0.2647, 0.4888, 0.6774], ["O", 0.3932, 0.8576, 0.4748], ["O", 0.9918, 0.8593, 0.3128], ["Zr", 0.1271, 0.9586, 0.4579], ["O", 0.698, 0.9928, 0.4975], ["Ge", 0.5546, 0.8279, 0.7165], ["O", 0.5978, 0.2241, 0.6432], ["O", 0.1691, 0.0484, 0.8097], ["O", 0.4267, 0.7652, 0.2297], ["Ge", 0.0813, 0.4741, 0.4091], ["O", 0.3769, 0.6236, 0.3143], ["O", 0.7147, 0.8303, 0.7032], ["O", 0.1501, 0.8331, 0.7066], ["O", 0.1144, 0.8199, 0.8838], ["Ge", 0.5089, 0.5772, 0.3182], ["Ge", 0.5104, 0.142, 0.4108], ["O", 0.6601, 0.4907, 0.6528], ["O", 0.0558, 0.0411, 0.4052], ["O", 0.2714, 0.1127, 0.3076], ["O", 0.5353, 0.5626, 0.3815], ["O", 0.9032, 0.0682, 0.7961], ["Ge", 0.2342, 0.1392, 0.652], ["Ge", 0.9677, 0.7533, 0.7004], ["O", 0.4024, 0.2186, 0.5489], ["Zr", 0.4144, 0.5354, 0.7928], ["O", 0.0429, 0.4499, 0.2423], ["Ge", 0.3506, 0.3195, 0.5143], ["O", 0.0865, 0.4785, 0.3439], ["Zr", 0.2736, 0.9771, 0.7537], ["O", 0.4734, 0.0804, 0.7304], ["O", 0.4725, 0.2387, 0.9088], ["O", 0.9194, 0.823, 0.6499], ["O", 0.1317, 0.5474, 0.7027], ["O", 0.6798, 0.6979, 0.2967], ["O", 0.445, 0.4275, 0.4654], ["O", 0.0781, 0.513, 0.8933], ["O", 0.8134, 0.6685, 0.3816], ["O", 0.248, 0.5885, 0.4342], ["O", 0.7976, 0.938, 0.3583], ["Ge", 0.1782, 0.4388, 0.8774], ["O", 0.9731, 0.138, 0.7087], ["Ge", 0.709, 0.5513, 0.528], ["O", 0.4216, 0.658, 0.7312], ["Ge", 0.2743, 0.2708, 0.3122], ["Ge", 0.825, 0.7978, 0.338], ["Zr", 0.1896, 0.9168, 0.3351], ["O", 0.1347, 0.2831, 0.8438], ["O", 0.5371, 0.4736, 0.5563], ["O", 0.7187, 0.5457, 0.4612], ["Ge", 0.8549, 0.0401, 0.5302], ["O", 0.2603, 0.3866, 0.7406], ["Ge", 0.0674, 0.9512, 0.8644], ["O", 0.863, 0.2138, 0.3086], ["Ge", 0.5432, 0.9997, 0.5022], ["Ge", 0.1397, 0.2206, 0.419], ["O", 0.3131, 0.0394, 0.6315], ["Zr", 0.8129, 0.1505, 0.7485], ["Ge", 0.3476, 0.0472, 0.567], ["O", 0.0924, 0.8086, 0.4019], ["O", 0.3516, 0.3211, 0.646], ["O", 0.7796, 0.7141, 0.5548], ["O", 0.8897, 0.858, 0.8556], ["Zr", 0.979, 0.8495, 0.5705], ["O", 0.8827, 0.407, 0.6268], ["Zr", 0.1111, 0.197, 0.7714], ["O", 0.1293, 0.2679, 0.2833], ["O", 0.2616, 0.3932, 0.5425], ["O", 0.4731, 0.882, 0.6708], ["O", 0.5594, 0.9142, 0.3038], ["Ge", 0.5548, 0.0689, 0.6747], ["O", 0.2854, 0.8511, 0.8045], ["O", 0.9645, 0.9775, 0.5099], ["O", 0.8051, 0.9595, 0.5889], ["Zr", 0.1469, 0.6736, 0.8386], ["O", 0.9766, 0.7592, 0.4834], ["O", 0.9857, 0.3327, 0.7708], ["O", 0.1911, 0.9489, 0.5335], ["Ge", 0.9497, 0.5228, 0.5761], ["Ge", 0.6419, 0.9462, 0.3623], ["H", 0.5255, 0.8357, 0.2261], ["H", 0.0536, 0.5397, 0.2518], ["H", 0.3739, 0.7826, 0.2039], ["H", 0.8012, 0.2478, 0.3194], ["H", 0.2142, 0.8802, 0.8979], ["H", 0.4018, 0.9552, 0.8662], ["H", 0.5729, 0.2968, 0.906], ["H", 0.4222, 0.0602, 0.9093]]}, "definitions": "The barrier for holes is the channel's valence edge less the insulator's, and that for electrons is the insulator's conduction edge less the channel's. By our own rule, the glass's valence edge passes over one filled level for every 20 anions, which in oxides usually puts it 0.2 to 0.7 eV under the highest, and with nitrogen can put it further. Its conduction edge passes over up to as many empty levels that are spread over fewer than ten atoms.", "run_times": ["r²SCAN and HSE06 on the channel in our DFT code, 2 runs (3 to 12 atoms): 22 to 28 s each on 16 vCPUs (AMD EPYC, Intel Xeon).", "melt, quench and vibrations of the glass with PET-MAD, 6 runs (111 atoms): 2,036 to 2,471 s each on 4 vCPUs (AMD EPYC).", "r²SCAN relaxation of the glass in our DFT code, 6 runs (111 atoms): 193 to 718 s each on 16 vCPUs (AMD EPYC, Intel Xeon).", "levels of the glass in our DFT code, once with HSE06 and twice with dielectric-dependent PBE0, 6 runs (111 atoms): 294 to 1,999 s each on 16 vCPUs (AMD EPYC, Intel Xeon).", "melt and quench of the film with PET-MAD, 16 runs (132 atoms): 1,070 to 3,386 s each on 4 vCPUs (AMD EPYC, Intel Xeon).", "relaxation of the sheet on the film with PET-MAD and D3, 16 runs (168 atoms): 428 to 633 s each on 4 vCPUs (AMD EPYC).", "r²SCAN+rVV10 relaxation of the stack in our DFT code, 16 runs (168 atoms): 68 to 297 s each on 16 vCPUs (AMD EPYC, Intel Xeon)."]}